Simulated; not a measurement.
{"formula": "Sc(OH)2Cl", "space_group": "P2_1/m", "property": "orbital make-up of the electronic states", "method": {"name": "r²SCAN+rVV10, with Löwdin's projections of the states", "program": "our DFT code", "known_error": "In our tests on 61 crystals, our DFT code and VASP agreed within 0.05 eV on a centre and 1 point on a share nine times in ten, but another choice of orbitals often changes a share by 10 to 60% of itself, and typically moves a centre by 0.1 eV, or by 0.3 for an early metal's d and 0.7 for a metal's p."}, "notes": ["Our DFT code projects the states on free atoms' orbitals, made orthogonal by Löwdin's method, and our own script averages over energy, so counts and shares are approximate.", "A shell's centre is the mean energy of the middle 80% of its filled states, over all its element's atoms, and its marks are the means around their 10% and 90% points. Its count includes its share of the bonds, so a formally empty shell has one too.", "What a shell has below the lowest energy that is counted, as in the 2s bands of N, O and F, is left out, so its count can be short.", "Energies are from the valence-band top, and states are counted down to −12 eV. A shell may have gaps between its marks, so its centre is a mean and needn't be a level. Weight in a distant band can pull a mark far out, and the centre too.", "The shares of the highest filled and the lowest empty state are means over any states that are degenerate with them. Those within 0.3 eV can differ, since a flatter band nearby can outweigh that state.", "The rest of the states lies in shells that aren't named, such as most elements' outer s, or in no orbital, as between the atoms. Most metals' empty p shells aren't projected on, so their neighbours' counts and shares take in part of that weight.", "The d shell of Sc is wide enough to take in part of the neighbours' states, so its weight in the filled states can be too high.", "The remaining notes are on the crystal's structure and ground state.", "The gap in r²SCAN+rVV10 is typically 20 to 30% too narrow, by our tests."], "structure": {"cell": {"a": 5.992, "b": 3.312, "c": 6.431, "beta": 103.22}, "sites": [["Sc", "2e", 0.2261, 0.25, 0.4034], ["O", "2e", 0.038, 0.25, 0.6566], ["O", "2e", 0.6078, 0.25, 0.4081], ["H", "2e", 0.1185, 0.25, 0.8059], ["H", "2e", 0.6307, 0.25, 0.2636], ["Cl", "2e", 0.721, 0.25, 0.9129]], "relaxed_in": "r²SCAN+rVV10", "starting_structure": "a calculated one from the Open Quantum Materials Database"}, "values": {"filled_shells": {"Sc 3d": {"electrons_per_atom": 1.1, "centre_eV": -3.01, "lower_mark_eV": -6.2, "upper_mark_eV": -1.1}, "O 2p": {"electrons_per_atom": 5.0, "centre_eV": -3.4, "lower_mark_eV": -6.4, "upper_mark_eV": -1.3}, "H 1s": {"electrons_per_atom": 0.3, "centre_eV": -5.99, "lower_mark_eV": -6.8, "upper_mark_eV": -3.7}, "Cl 3p": {"electrons_per_atom": 5.5, "centre_eV": -1.55, "lower_mark_eV": -3.3, "upper_mark_eV": -0.4}}, "shares_within_0.3_eV_of_the_valence_band_top_percent": {"Cl 3p": 80, "O 2p": 17, "Sc 3d": 2, "the rest": 1}, "shares_within_0.3_eV_of_the_conduction_band_bottom_percent": {"Sc 3d": 90, "O 2p": 3, "Cl 3p": 2, "H 1s": 2, "the rest": 4}, "shares_of_the_highest_filled_state_percent": {"Cl 3p": 69, "O 2p": 29, "Sc 3d": 1, "the rest": 1}, "shares_of_the_lowest_empty_state_percent": {"Sc 3d": 87, "O 2p": 4, "H 1s": 2, "Cl 3p": 1, "the rest": 6}}, "ground_state": {"method": "r²SCAN+rVV10", "program": "our DFT code", "energy_above_hull_meV_per_atom": 3, "magnetic_order": "none"}, "run_times": {"this_property": ["Our DFT code, r²SCAN+rVV10 single point with density of states (12 atoms, 160 k-points, 1,530-point k-mesh for the density of states): 20 s on 16 vCPUs (Intel Xeon)."]}}